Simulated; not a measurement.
{"formula": "Li2MgPt2O6", "space_group": "C2/m", "property": "relaxed structure and formation energy", "method": {"name": "r²SCAN", "program": "our DFT code", "known_error": "On oxides and halides in our tests, it missed measured formation enthalpies by 0.07 eV per atom and volumes by 1% on average. Its competing phases and elements may have used any of our builds. Put on one zero, their energies agreed within 0.13 meV per atom in nine of ten, but about one magnetic run in fifty ended in another state."}, "notes": ["A learned potential took the relaxation's first steps, and DFT finished it. No distortion of lower symmetry was looked for, except any that an order of spins or orbitals brings, so the crystal may be unstable against one.", "The values with spin–orbit coupling rest on a further run, with no atom moved. All the others leave it out. In our tests on six compounds, our DFT code and VASP differed by 0.01 eV per atom on average in the coupling's effect on the formation energy.", "The hull is built from a list of measured and predicted phases of these elements, in the same method. Most of those were relaxed by a learned potential and then loosely by DFT, which in a few left the potential's cell as it was.", "In our tests the cohesive energies of 22 transition metals missed by 0.4 eV per atom on average, and a compound carries its elements' errors in proportion.", "A label such as O1 counts that element's sites, in the structure's order.", "The formation energy is relative to bcc Li, hcp Mg, fcc Pt and O₂ molecules.", "Our list of phases has no other structure of this formula, so none was compared.", "In our tests on compounds of Rh, Ir, Pd, Pt or Au with oxygen or a halogen, the gap in r²SCAN was typically 30 to 50% narrower than HSE06's, which may itself be too wide."], "structure": {"cell": {"a": 5.235, "b": 9.162, "c": 5.158, "beta": 110.84}, "sites": [["Li", "4g", 0, 0.1713, 0], ["Mg", "2c", 0, 0, 0.5], ["Pt", "4h", 0, 0.3356, 0.5], ["O", "4i", 0.2526, 0, 0.2824], ["O", "8j", 0.2454, 0.1755, 0.7208]], "relaxed_in": "r²SCAN", "before_relaxation": {"source": "a calculated one from the Alexandria database", "space_group": "C2/m", "cell": {"a": 5.306, "b": 9.298, "c": 5.258, "beta": 111}, "sites": [["Li", "4g", 0, 0.1731, 0], ["Mg", "2c", 0, 0, 0.5], ["Pt", "4h", 0, 0.3358, 0.5], ["O", "4i", 0.2524, 0, 0.284], ["O", "8j", 0.2456, 0.1756, 0.7194]]}}, "values": {"formation_energy_eV_per_atom": -1.519, "energy_above_hull_meV_per_atom": 38, "cohesive_energy_eV_per_atom": 4.54, "band_gap_eV": 2.43, "gap_is_direct": false, "least_direct_gap_eV": 2.63, "density_g_per_cm3": 7.53, "volume_Å3_per_atom": 10.51, "magnetic_order": "none", "formation_energy_with_spin_orbit_eV_per_atom": -1.534, "band_gap_with_spin_orbit_eV": 2.35, "least_direct_gap_with_spin_orbit_eV": 2.5, "dimensions_of_bonding": 3, "is_polar": false, "nearest_neighbours_Å": {"Pt–O": 2.01, "Mg–O": 2.02, "Li–O": 2.11}, "neighbours": {"Li": "6 O (2 at 2.11, 2 at 2.23 and 2 at 2.25 Å) [LiO₆ octahedron, angles 85 to 97°]", "Mg": "6 O (2 at 2.02 and 4 at 2.12 Å) [MgO₆ octahedron, angles 81 to 99°]", "Pt": "6 O (2 at 2.01 and 4 at 2.04 Å) [PtO₆ octahedron, angles 82 to 98°]", "O1": "1 Mg at 2.02 Å, 2 Pt at 2.04 Å and 2 Li at 2.23 Å", "O2": "2 Pt at 2.01 and 2.04 Å, 2 Li at 2.11 and 2.25 Å and 1 Mg at 2.12 Å"}, "shortest_distances_of_other_pairs_Å": {"Li–Pt": 2.95, "Li–Li": 2.99, "Pt–Pt": 3.01, "Li–Mg": 3.02, "Mg–Pt": 3.02}, "lowest_mixture_of_other_formulas": [{"formula": "Li2MgPt3O8", "space_group": "R-3m", "share_of_atoms": 0.579, "formation_energy_eV_per_atom": -1.381, "structure_is_by_analogy": true}, {"formula": "Li2PtO3", "space_group": "C2", "share_of_atoms": 0.297, "formation_energy_eV_per_atom": -1.495, "structure_is_from": "the Materials Project"}, {"formula": "Mg6PtO8", "space_group": "Fm-3m", "share_of_atoms": 0.124, "formation_energy_eV_per_atom": -2.526, "structure_is_from": "our own calculations"}], "energy_above_that_mixture_meV_per_atom": 38}, "notes_on_the_results": {"notes": ["Through its 6 O, Li shares edges with 3 Li, 2 Mg and 4 Pt, and corners with 2 Mg and 4 Pt. Through its 6 O, Mg shares edges with 4 Li and 6 Pt, and corners with 4 Li. Through its 6 O, Pt shares edges with 4 Li, 3 Mg and 3 Pt, and corners with 4 Li.", "No moments survive from a start with parallel spins.", "The band gap is indirect, from the zone-boundary point k = (0, 1, 0) to a point near k = (0.23, 1, 0.32). The least direct gap lies at a point near k = (0.15, 0.97, 0.36). Here k is in the reciprocal axes of the conventional cell."]}, "run_times": {"relaxation_and_ground_state": ["The learned potential PET-MAD, first guess at the structure, which DFT may not use (11 atoms): 14 s on 4 vCPUs (AMD EPYC).", "Our DFT code, r²SCAN single point, 3 runs (11 atoms): from 7 s (100 k-points, spin-polarised) to 18 s (7×7×7 k-mesh) on 4 vCPUs, summing to 32 s.", "Our DFT code, r²SCAN relaxation (11 atoms, 100 k-points, 5 steps): 15 s on 4 vCPUs (Intel Xeon).", "Our DFT code, r²SCAN single point with band energies, 3 runs (11 atoms, 100 k-points): from 12 s (bands at 49 k-points) to 23 s (bands at 152 k-points) on 4 vCPUs (Intel Xeon), summing to 50 s.", "Our DFT code, r²SCAN+SOC single point with band energies (11 atoms, 60 k-points, bands at 13 k-points): 7 s on 16 vCPUs (Intel Xeon).", "Together these used 9.3 vCPU-minutes."]}}